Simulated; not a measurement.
{"formula": "Ag2ZnSiTe4", "space_group": "I-4", "property": "point defect", "of": {"defect": "Co on Zn's site"}, "method": {"name": "DD-RSH-CAM supercell at one k-point, with the atoms held where r²SCAN+rVV10 left them after a search in PBEsol, and corrected for its size", "program": "VASP 6.6.1, with our DFT code for the band gap and the permittivities, and pydefect 0.10.1 for the correction", "known_error": "Only four levels of V to Ni in semiconductors were checked, which were 0.5 eV from measured ones on average and up to 1.2."}, "notes": ["Charges from +3 to −3 were calculated, in a supercell of 48 atoms whose images lie 11.6 Å apart. There, at one mean-value k-point, away from Γ, VASP relaxed 35 defect structures with PBEsol, and then, with r²SCAN+rVV10, the best at each charge that the defect held. A relaxation stops, often at its first step in the second functional, once it is predicted to gain under 4 meV more in the first or 8 meV in the second, and that gain is counted. One that runs out of steps may have up to 50 meV left. The size correction (after Kumagai and Oba) uses a static permittivity of 11.1 to 11.2 by axis.", "Where Co has a partly filled d or f shell, its levels are less sure, since its structures and spins are r²SCAN's, and a hybrid too can misplace such a shell.", "Only the nearest neighbours are listed, so longer bonds may be left out.", "The remaining notes are on the crystal's structure and ground state.", "r²SCAN+rVV10 puts Cu's and Ag's filled d levels too high, so such a compound's gap is typically 0.6 to 1.1 eV too narrow, and can close.", "With spin–orbit coupling a gap in r²SCAN+rVV10 is usually too narrow, so it needn't be nearer the real one than the gap without."], "caution": "Some of these results are doubtful; see the notes after them.", "structure": {"cell": {"a": 6.303, "c": 11.82}, "sites": [["Ag", "2a", 0, 0, 0], ["Ag", "2c", 0, 0.5, 0.25], ["Zn", "2b", 0, 0, 0.5], ["Si", "2d", 0, 0.5, 0.75], ["Te", "8g", 0.2242, 0.2593, 0.627]], "relaxed_in": "r²SCAN+rVV10", "starting_structure": "a calculated one, made by putting other elements into a structure from the Materials Project or the Crystallography Open Database and relaxing it with the learned potential PET-OMat"}, "values": {"host_band_gap_eV": 1.81, "stable_charges": [0], "transition_levels": []}, "ground_state": {"method": "r²SCAN+rVV10", "program": "our DFT code", "energy_above_hull_meV_per_atom": 0, "magnetic_order": "none"}, "notes_on_the_results": {"notes": ["VASP then ran DD-RSH-CAM on three of the defect's structures and on the perfect cell, with the atoms held. Those are the states that were stable in r²SCAN or might become so, and the hybrid hasn't tested any other charge. The valence-band top is the perfect cell's highest level, moved by r²SCAN's step from its k-point to the true top, and the gap of 1.8 eV is DD-RSH-CAM's by our DFT code. These values leave out spin–orbit coupling, which narrows the ground state's gap by 0.18 eV. DD-RSH-CAM's share of exact exchange falls from 100% at short range to 11% at long range, which is the inverse of the crystal's electronic permittivity, and is half way between at 0.4 Å.", "The defect is neutral at every Fermi level, with no level found in the gap. No positive state was found to be stable in the gap. No negative state was found to be stable in the gap (though the crossing (0/−1) lies only 0.47 eV inside the conduction band).", "Counting from the valence-band top, the study from r²SCAN+rVV10's energies, in HSE06's gap of 1.6 eV, has (0/−1) at 1.05 eV. That puts (0/−1) 0.50 eV below HSE06's conduction-band bottom.", "At a charge of 0, with three unpaired electrons and 97% of the atoms' spin on one Co, it has 4 Te at 2.56 Å, where Zn had 4 Te at 2.63 Å.", "In DD-RSH-CAM some of the charge is in a band at a charge of +1, so that state is left out.", "At a charge of 0, DD-RSH-CAM leaves a force of 0.7 eV/Å, net of any in the perfect cell, on an atom, so that state might gain up to some tenths of an eV by relaxing."]}, "run_times": {"this_property": ["Our DFT code, r²SCAN DFPT permittivity and Born charges with their ground state (8 atoms, 5×5×5 k-mesh, 6×6×6 k-mesh for the field's response in a reduced basis): 3.4 min on 16 vCPUs (Intel Xeon).", "Our DFT code, RPA@r²SCAN dielectric matrix at one q-point with its ground state (8 atoms, 4 k-points, 980 empty bands, 150 eV screening cutoff): 14 s on 16 vCPUs (AMD EPYC).", "Our DFT code, DD-RSH-CAM single point (8 atoms, 75 k-points): 52 s on 16 vCPUs (AMD EPYC).", "Our DFT code, DD-RSH-CAM's screened stand-in single point with band energies (8 atoms, 75 k-points, bands at 4 k-points): 72 s on 16 vCPUs (AMD EPYC).", "Our DFT code, r²SCAN single point, 2 runs (8 atoms): 7 s (36 k-points) and 16 s (200 k-points) on 4 vCPUs (Intel Xeon).", "Our DFT code, r²SCAN single point with band energies, 3 runs (8 atoms): from 10 s (75 k-points, bands at 4 k-points) to 23 s (36 k-points, bands at 62 k-points) on 4 vCPUs (Intel Xeon), summing to 44 s.", "Our DFT code, HSE06 single point with band energies (8 atoms, 75 k-points, bands at 4 k-points): 75 s on 16 vCPUs (Intel Xeon).", "Our DFT code, r²SCAN DFPT Γ-point phonons, permittivity and Born charges with their ground state (8 atoms, 5×5×5 k-mesh, 6×6×6 k-mesh for the field's response in a reduced basis): 12 min on 16 vCPUs (Intel Xeon).", "pydefect, finite-size charge corrections, 41 runs: 2 to 3 s each on 4 vCPUs, summing to 90 s.", "Its runs, timed or not, include those on the perfect crystal, and the semilocal search for the defect's structures."]}}